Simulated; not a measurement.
{"series": "Loss of I from PIₙ as a radical, in the gas", "what_changes": "the number of ligands, n", "about": "These values are gathered from the members' own records, and the series may have further members that aren't given here. A pair of members is compared in the methods that have both. The methods disagree on it if two put it in opposite orders, each by more than any stated margin, and it's otherwise too close to tell if one is within that margin. Signs are counted likewise. A percentage is null where the mean size is within the margin. Agreement between methods doesn't show that they're right.", "quantities": [{"quantity": "the reaction's enthalpy at 298 K, in kJ/mol", "methods_and_checks": ["Single points, in Gaussian bases, on PBE0-D3(BJ) structures, with shared vibrational and spin–orbit terms. CCSD(T) is in a triple-zeta basis, with MP2's correction to quadruple zeta. A member may never have been made. The check that follows covers only the members that are marked as within it. On 36 measured main-group bond enthalpies (nearly all to H, halogens or alkyls, and none of them to Ga or In), ωB97M-V is off by a mean of 10 kJ/mol (3.1%), and passes the marks that were set beforehand."], "members": [{"member": "PI3", "note": "It's within the check.", "ωB97M-V": 171.6, "PBE0-D3(BJ)": 180.6, "r²SCAN-D4": 173.9, "ωB97M(2)": 181.8, "CCSD(T)": 177.0}, {"member": "PI2", "note": "It's within the check.", "ωB97M-V": 189.1, "PBE0-D3(BJ)": 204.1, "r²SCAN-D4": 200.6, "ωB97M(2)": 194.0, "CCSD(T)": 189.6}, {"member": "PI", "note": "It's within the check.", "ωB97M-V": 205.2, "PBE0-D3(BJ)": 225.8, "r²SCAN-D4": 226.3, "ωB97M(2)": 201.8, "CCSD(T)": 196.2}], "agreement": {"margin": 4.0, "all methods": {"on_each_member's_sign": {"agree": 3, "disagree": 0}, "on_each_pair's_order": {"agree": 3, "disagree": 0}}, "PBE0-D3(BJ) against ωB97M-V": {"on_each_member's_sign": {"agree": 3, "disagree": 0}, "on_each_pair's_order": {"agree": 3, "disagree": 0}, "mean_difference": 14.9, "mean_absolute_difference_as_percent_of_the_mean_size": 7.9, "mean_absolute_difference_in_changes_between_members_as_percent_of_their_mean_size": 34.5}, "r²SCAN-D4 against ωB97M-V": {"on_each_member's_sign": {"agree": 3, "disagree": 0}, "on_each_pair's_order": {"agree": 3, "disagree": 0}, "mean_difference": 11.6, "mean_absolute_difference_as_percent_of_the_mean_size": 6.2, "mean_absolute_difference_in_changes_between_members_as_percent_of_their_mean_size": 56.0}, "ωB97M(2) against ωB97M-V": {"on_each_member's_sign": {"agree": 3, "disagree": 0}, "on_each_pair's_order": {"agree": 3, "disagree": 0}, "mean_difference": 3.9, "mean_absolute_difference_as_percent_of_the_mean_size": 3.3, "mean_absolute_difference_in_changes_between_members_as_percent_of_their_mean_size": 40.5}, "CCSD(T) against ωB97M-V": {"on_each_member's_sign": {"agree": 3, "disagree": 0}, "on_each_pair's_order": {"agree": 3, "disagree": 0}, "mean_difference": -1.03, "mean_absolute_difference_as_percent_of_the_mean_size": 2.6, "mean_absolute_difference_in_changes_between_members_as_percent_of_their_mean_size": 42.9}}}, {"quantity": "the length of the bond that breaks, in Å", "methods_and_checks": ["Relaxed in PBE0-D3(BJ), in the DFT code. On 33 measured gas-phase bond lengths, PBE0-D3(BJ) is off by a mean of 0.009 Å (0.5%), and passes the marks that were set beforehand."], "members": [{"member": "PI3", "PBE0-D3(BJ)": 2.448}, {"member": "PI2", "PBE0-D3(BJ)": 2.412}, {"member": "PI", "PBE0-D3(BJ)": 2.37}]}]}